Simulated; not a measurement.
{"series": "Permittivity and gap: perovskite CaTiO₃, as a (110) film under biaxial strain", "what_changes": "the strain", "about": "These values are gathered from the members' own records, and the series may have further members that aren't given here. A pair of members is compared in the methods that have both. The methods disagree on it if two put it in opposite orders, each by more than any stated margin, and it's otherwise too close to tell if one is within that margin. Signs are counted likewise. A percentage is null where the mean size is within the margin. Agreement between methods doesn't show that they're right.", "quantities": [{"quantity": "1000 over the static permittivity normal to the film", "methods_and_checks": ["DFT in VASP at 0 K, in small ordered cells, from structures that the learned potential PET-MAD proposed. Each functional has its own relaxations. A ferroelectric cell's permittivity is that of one frozen domain. So a dopant or strain that makes it more polar can lower it here, and yet raise it at room temperature, by bringing the Curie point nearer. No such permittivity has a check against measurements. Of the checks against measurements that bear on such cells, r²SCAN+rVV10 passed 2 and missed 3, as the members' records say. Undoped CaTiO₃'s permittivity in r²SCAN+rVV10 is about 290 to 590 along its axes, against a measured 170 at room temperature (quoted by Železný and others)."], "agreement": {"margin": 0.3, "all methods": {"on_each_pair's_order": {"agree": 3, "disagree": 0}}, "LDA against r²SCAN+rVV10": {"on_each_pair's_order": {"agree": 3, "disagree": 0}, "mean_difference": 2.57, "mean_absolute_difference_as_percent_of_the_mean_size": 91.7}}}, {"quantity": "1000 over the mean static permittivity", "methods_and_checks": ["DFT in VASP at 0 K, in small ordered cells, from structures that the learned potential PET-MAD proposed. Each functional has its own relaxations. A ferroelectric cell's permittivity is that of one frozen domain. So a dopant or strain that makes it more polar can lower it here, and yet raise it at room temperature, by bringing the Curie point nearer. No such permittivity has a check against measurements. Of the checks against measurements that bear on such cells, r²SCAN+rVV10 passed 2 and missed 3, as the members' records say. Undoped CaTiO₃'s permittivity in r²SCAN+rVV10 is about 290 to 590 along its axes, against a measured 170 at room temperature (quoted by Železný and others)."], "agreement": {"margin": 0.3, "all methods": {"on_each_pair's_order": {"agree": 2, "disagree": 0, "too_close_to_tell": 1}}, "LDA against r²SCAN+rVV10": {"on_each_pair's_order": {"agree": 3, "disagree": 0}, "mean_difference": 2.7, "mean_absolute_difference_as_percent_of_the_mean_size": 77.9}}}, {"quantity": "the permittivity between fields of ±1 MV/cm normal to the film", "methods_and_checks": ["DFT in VASP at 0 K, in small ordered cells, from structures that the learned potential PET-MAD proposed. Each functional has its own relaxations. Of the checks against measurements that bear on such cells, r²SCAN+rVV10 passed none and missed 1, as the members' records say."], "agreement": {"margin": 5.0, "all methods": {"on_each_pair's_order": {"agree": 3, "disagree": 0}}, "LDA against r²SCAN+rVV10": {"on_each_pair's_order": {"agree": 3, "disagree": 0}, "mean_difference": -47.7, "mean_absolute_difference_as_percent_of_the_mean_size": 24.0}}}, {"quantity": "the gap, in eV", "methods_and_checks": ["DFT in VASP at 0 K, in small ordered cells, from structures that the learned potential PET-MAD proposed. Each functional has its own relaxations, but for the hybrids and any G₀W₀, which are on the r²SCAN+rVV10 structures. Of the checks against measurements that bear on such cells, HSE06 passed 1 and missed none, as the members' records say."], "agreement": {"margin": 0.02, "all methods": {"on_each_pair's_order": {"agree": 3, "disagree": 0}}, "LDA against r²SCAN+rVV10": {"on_each_pair's_order": {"agree": 3, "disagree": 0}, "mean_difference": -0.433, "mean_absolute_difference_as_percent_of_the_mean_size": 15.0}, "HSE06 against r²SCAN+rVV10": {"on_each_pair's_order": {"agree": 3, "disagree": 0}, "mean_difference": 1.15, "mean_absolute_difference_as_percent_of_the_mean_size": 40.0}, "dielectric-dependent hybrid against r²SCAN+rVV10": {"on_each_pair's_order": {"agree": 3, "disagree": 0}, "mean_difference": 1.07, "mean_absolute_difference_as_percent_of_the_mean_size": 37.2}}}]}